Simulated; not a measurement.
{"step": "NH3* + I* → NH2* + HI*", "face": "RhAl(110)", "about": "Part of a network of reactions for the thermal atomic layer deposition of RhAl on itself. The slab was cut from the crystal at rev-vdW-DF2's lattice (a = 2.990 Å), and is 6.4 Å thick, with its lowest 50% of atoms held and Al and Rh outermost. In rev-vdW-DF2 it had the lowest surface energy of 8 endings of 5 low-index faces that aren't polar, each in its smallest cell, at chemical potentials midway between those of the film's equilibria with its two neighbouring solids. In rev-vdW-DF2's tests of this slab with Cl, CO and an adatom, a finer k-mesh than the energies' moved an energy of adsorption by up to 0.04 eV (2.3%), a wider cell (where the site was the same) by 0.009 eV (0.5%), and more held layers by 0.06 eV (3.7%), where the percentages are of those energies' mean size.", "method": "Plane-wave PAW DFT in our DFT code. rev-vdW-DF2 made the structures and vibrations, from starts that learned potentials proposed, and r²SCAN+rVV10, optB88-vdW and RPBE are single points on those structures. optB88-vdW is close kin to rev-vdW-DF2, so their agreement shows little, and RPBE has no dispersion, so it binds large fragments too weakly. A star marks what is adsorbed. Each fragment is alone in its cell on a clean face, where a film that grows is crowded and rough. Energies are electronic, with no zero-point energy unless they say so. The slab is Al32Rh32, with its lowest 32 atoms held, in a cell of 1.01 nm² by 22.5 Å, with a dipole correction. Its k-mesh is 2×2 shifted for structures and 3×3 for energies, which are extrapolated from a Gaussian smearing of 0.2 eV. Each energy had a search for lower electronic states. rev-vdW-DF2's also tested for a magnet, and the other methods have spin only where it found one. Wavenumbers are with the slab held still, so by the reduced mass the stretch of a bond to one of its atoms is too low, by up to about half where that atom is much the lighter. Reactants and products are each at their lowest found, and apart, from runs that aren't among those timed here. Atoms count as bonded within 1.22 times the sum of their covalent radii plus 0.1 Å, and hollows of different stacking aren't told apart.", "search": "The learned potential PET-MAD began 18 scans and 40 guesses with the bonds half made, and refined the lowest, which it also tried at 24 other places. Another learned potential climbed from 32 copies of the lowest tops. DFT tried 3 of the lowest paths, and a lower one may exist. Moves between sites and conformers are taken to be faster than the step. One calculator jumped between all these structures, which is the likely cause of any warning on its trajectory's energy.", "known_errors": ["Against 15 barriers of small molecules on Ru, Rh, Ir and NiAl, derived from measurements (three are those of functionals that match molecular beams, one of them RPBE), the mean absolute error was 0.41 eV (46% of the mean size) in rev-vdW-DF2, 0.50 (55%) in r²SCAN+rVV10, 0.35 (39%) in optB88-vdW and 0.16 (18%) in RPBE. On average rev-vdW-DF2 put the 7 from the gas 0.56 eV (77%) too low, the 5 splittings on the surface 0.29 eV (31%) too low and the 3 recombinations 0.28 eV (22%) too high. In rev-vdW-DF2, 29 differences between them of over 0.2 eV (0.87 on average) were 58% off, and 86% had the right sign. So rev-vdW-DF2 missed our pass mark (0.2 eV and 25%, with differences under 50% off and 85% right in sign). RPBE met it. Trends between faces are barely tested. No measured case had a halogen, a precursor or a large ligand, or was on Mo or a silicide.", "A random 162 steps were searched again on PET-MAD alone, about three times as hard and from another seed. In rev-vdW-DF2 its top was over 0.1 eV lower (about 14% of a typical barrier) in 24, and that much higher in 11. Only 10 of the lower ones were converged saddles that lead to the products, and those were at most 0.5 eV lower.", "As a test of the program alone, VASP made r²SCAN+rVV10 single points on the same structures for 1099 steps of smaller fragments without spin. Its barriers differed from our DFT code's by a mean 0.004 eV (0.6% of their mean size), and by at most 0.03."], "outcome": "The top is a saddle that was converged on DFT's forces, with a negative curvature along its mode. DFT relaxations from its two sides gave the structures before and after it. Those could stop at 0.05 eV/Å, so either may be a shelf and no true minimum.", "top_above_the_reactants_eV": {"rev-vdW-DF2": 1.78, "r²SCAN+rVV10": 1.9, "optB88-vdW": 1.72, "RPBE": 1.9, "range": "0.18 eV, 10% of their mean size (0.18 eV without RPBE)"}, "reaction_energy_eV": {"rev-vdW-DF2": 1.72, "r²SCAN+rVV10": 1.86, "optB88-vdW": 1.66, "RPBE": 1.79, "range": "0.20 eV, 11% of their mean size (0.20 eV without RPBE)", "signs": "agree"}, "rates": {"about": "By transition-state theory, at kT/h over the highest in free energy of the top and the two sides, with no tunnelling, diffusion or count of equivalent paths. Where two fragments meet, a constant is per site, and is to be multiplied by both coverages. The adsorbate's atoms vibrate harmonically on a rigid slab, with imaginary modes and those under 50 cm⁻¹ raised to that, which understates the entropy of what is loosely bound.", "°C": [200, 300, 400], "forward": {"rev-vdW-DF2_zero_point_change_to_the_top_eV": -0.18, "rev-vdW-DF2_prefactor_over_the_top_at_300_°C_per_s": "4.6e+11", "log10_rate_constant_per_s": {"rev-vdW-DF2": [-5.4, -2.4, -0.3], "r²SCAN+rVV10": [-6.7, -3.5, -1.2], "optB88-vdW": [-4.8, -1.9, 0.1], "RPBE": [-6.7, -3.5, -1.2], "range": [1.9, 1.6, 1.3], "range_without_RPBE": [1.9, 1.6, 1.3]}}, "backward": {"rev-vdW-DF2_zero_point_change_to_the_top_eV": -0.02, "rev-vdW-DF2_prefactor_over_the_top_at_300_°C_per_s": "1.7e+12", "log10_rate_constant_per_s": {"rev-vdW-DF2": [11.8, 11.9, 11.9], "r²SCAN+rVV10": [12.0, 12.0, 12.1], "optB88-vdW": [11.7, 11.8, 11.9], "RPBE": [11.3, 11.5, 11.6], "range": [0.7, 0.5, 0.5], "range_without_RPBE": [0.3, 0.2, 0.2]}}}, "in_rev-vdW-DF2": {"apart": {"NH3*": "N to 1 Rh", "I*": "I to 1 Al and 2 Rh", "HI*": "I to 1 Rh", "NH2*": "N to 1 Al and 1 Rh"}, "along_the_path": {"before": {"eV_against_the_top_on_the_structures_mesh": -1.83, "parting_N1–H2_Å": 1.03, "forming_H2–I5_Å": 2.89, "bonded": "N to 1 Al; I to 1 Al and 2 Rh"}, "top": {"eV_against_the_top_on_the_structures_mesh": 0.0, "parting_N1–H2_Å": 2.04, "forming_H2–I5_Å": 1.69, "bonded": "N to 1 Al and 1 Rh; I to 1 Rh"}, "after": {"eV_against_the_top_on_the_structures_mesh": -0.05, "parting_N1–H2_Å": 3.76, "forming_H2–I5_Å": 1.66, "bonded": "N to 1 Al and 1 Rh; I to 1 Rh"}}, "at_the_top": {"bonds_to_the_slab_Å": {"N1–Al(s)": [1.94], "N1–Rh(s)": [2.35], "I5–Rh(s)": [2.73]}, "own_bonds_Å": {"N1–H3": 1.02, "N1–H4": 1.02, "H2–I5": 1.69}, "bader_charge_e": -0.51, "bader_charges_e": {"N1": -1.33, "H2": 0.02, "H3": 0.36, "H4": 0.36, "I5": 0.08}, "work_function_eV": {"clean": 5.05, "with_it": 4.26}, "d_band_centre_of_the_bonded_atoms_when_clean_eV": -1.61, "largest_move_of_a_slab_atom_Å": 0.12, "wavenumbers_cm-1": "95i 28 91 97 174 372 413 504 599 664 714 1493 1706 3349 3441", "structure_Å": "N1 0.00 0.00 1.65; H2 1.79 -0.08 2.61; H3 -0.26 -0.82 2.21; H4 -0.20 0.85 2.18; I5 3.48 -0.03 2.64; Al(s) 1.07 -0.04 0.03; Rh(s) -1.53 0.09 -0.13; Rh(s) 3.67 -0.02 -0.08"}}, "run_times": ["a search for a fragment's poses with the learned potential PET-MAD (68 atoms): 73 s on 16 vCPUs (AMD EPYC).", "a search for a step's saddles with the learned potential PET-MAD (69 atoms): 870 s on 16 vCPUs (AMD EPYC).", "rev-vdW-DF2 search for a saddle and its ends in our DFT code, with the learned potential PET-MAD choosing the steps, 2 runs (69 atoms): 308 to 329 s each on 16 vCPUs (AMD EPYC, Intel Xeon).", "rev-vdW-DF2 relaxation of a slab in our DFT code (64 atoms): 21 s on 16 vCPUs (AMD EPYC).", "rev-vdW-DF2 single point on a slab in our DFT code, with a search for lower electronic states, 3 runs (64 to 69 atoms): 12 to 145 s each on 16 vCPUs (AMD EPYC).", "r²SCAN+rVV10 single point on a slab in our DFT code, with a search for lower electronic states, 2 runs (64 to 69 atoms): 55 to 154 s each on 16 vCPUs (AMD EPYC, Intel Xeon).", "optB88-vdW single point on a slab in our DFT code, with a search for lower electronic states, 2 runs (64 to 69 atoms): 19 to 26 s each on 16 vCPUs (AMD EPYC).", "RPBE single point on a slab in our DFT code, with a search for lower electronic states, 2 runs (64 to 69 atoms): 16 to 23 s each on 16 vCPUs (AMD EPYC).", "searches for saddles and their ends with a learned potential, and not DFT (69 atoms): 23 s on one shared H100.", "rev-vdW-DF2 force constants of an adsorbate by finite differences in our DFT code (69 atoms): 267 s on 16 vCPUs (AMD EPYC)."]}